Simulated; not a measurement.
{"material": "amorphous SiO₂/largely crystalline HfO₂ with an oxide layer of Mg", "family": "dipole layers between amorphous silica and largely crystalline hafnia", "design": {"dopant": "Mg", "codopant": null, "share": 50}, "added_cations_1e14_per_cm2": {"Mg": 7.26}, "method": "Learned potentials made this structure. NEP89 quenched the two films, and PET-MAD relaxed them, and then, with every mass set to 25 u, melted the middle of the stack at 5000 K, held it at 3200 K for 4.5 ps, cooled it to 1400 K in 9 ps and then to 100 K, and relaxed it. r²SCAN at 500 eV (PAW, Γ point, dipole correction) then relaxed it for up to 12 steps, towards 0.12 eV/Å. Atoms tagged 0 stayed where the potentials put them, and those tagged 2 moved as one body. A threshold shift is the vacuum step of a blank, which is the same stack with a layer of HfO₂, less this stack's.", "check_against_measurements": "This method missed its check: for six elements, differences between mean shifts were 0.32 V off, where 0.25 was allowed and predicting no change gives 0.44. That supports a large change's direction, and not its size. The other quantities are unchecked.", "limits": "There is no silicon channel, gate metal or fixed charge, and the layer was put at the interface by hand. The potentials have no explicit long-range electrostatics. PET-MAD's energies favour large dipoles more than r²SCAN's do, so it probably exaggerates differences between layers. The slab's free faces can set its gap.", "note": "This is one small glass. Its step scatters by about 0.8 V from glass to glass, so only the mean of many is a prediction. A state's shares are as the DFT code divides it among the atoms, and another division would give other shares.", "caution": "Some of these results are doubtful; see the notes after them.", "zero_of_the_shifts": "The blank only adds HfO₂ to HfO₂, which should shift nothing, yet its vacuum step lies 0.26 ± 0.05 V from that of the stack with no layer, for an unknown cause. So the zero of these shifts is unsure by about that much, and those from the blank were mostly more negative than the measured ones.", "threshold_shift_of_all_cells_V": {"mean": -0.404, "standard_error": 0.085, "cells": 128, "mean_from_the_stack_with_no_layer": -0.139}, "r2SCAN": {"vacuum_step_hafnia_less_silica_eV": -1.736, "slab_gap_eV": 3.812, "highest_filled_state_shares": {"O": 0.94, "Si": 0.03, "Hf": 0.01, "Mg": 0.02}, "lowest_empty_state_shares": {"O": 0.4, "Si": 0.0, "Hf": 0.6, "Mg": 0.0}, "threshold_shift_V": 0.786, "largest_force_left_eV_per_angstrom": 0.139, "dopants": {"Mg": {"effective_coordination_number": 4.17, "oxygen_bond_angstrom": 2.026, "share_of_its_oxygens_on_Si": 0.26, "share_of_its_oxygens_on_Hf": 0.83}}, "Si_O_Si_bridges": 44, "oxygens_on_one_Si": 8, "O_O_bonds": 0}, "structure_from_the_learned_potentials": {"cell_angstrom": [10.5, 10.5, 28.0], "elements": "O O O O Si O O Si O O O Si O O Si O O Si O O O O O O O O O O Si O Si O Si O O Si O Si O O O O Si O Si O O Si O O Si Si Si O O Si O O O O O Si Si O Si Si O Si Si Si O O O O O O O O O O Hf Hf Hf Hf Hf O Hf O O Hf Hf O O O O O O O O Hf O O O Hf Hf O Hf O O Hf Hf O Hf O O Hf O O O O O O Hf O O Hf Hf Hf O O Hf Hf Hf O Hf O O O O O O O O O O O O O Mg O Mg Mg Mg Mg O Mg Mg O Mg O", "tags": "0100001010110000100011001011011001110111011010101010100011111110001101102121212122212111221212222211221212211112222121111221121121112222111112211111111111111111", "positions_angstrom": [[1.927, 1.31, 7.605], [9.575, 9.997, 11.662], [3.949, 4.829, 5.834], [0.362, 1.265, 5.484], [1.901, 1.433, 5.972], [4.692, 8.739, 5.35], [6.397, 6.716, 15.171], [2.369, 4.428, 5.964], [0.512, 1.7, 12.491], [0.579, 6.617, 7.408], [0.882, 6.276, 11.6], [7.914, 6.821, 15.658], [9.398, 4.539, 7.185], [5.057, 4.369, 8.035], [8.849, 8.543, 6.03], [2.846, 0.21, 5.458], [1.452, 8.852, 11.741], [0.757, 1.27, 8.722], [10.086, 7.746, 5.308], [2.122, 8.178, 5.829], [8.933, 1.862, 10.834], [8.704, 6.101, 11.432], [7.41, 8.107, 5.397], [7.438, 3.297, 8.41], [5.295, 3.085, 10.206], [5.612, 6.641, 6.643], [4.698, 7.958, 9.571], [3.394, 7.073, 11.826], [5.364, 5.053, 6.604], [10.19, 3.995, 11.753], [4.78, 2.906, 11.757], [6.166, 9.104, 7.468], [8.04, 3.655, 6.933], [6.014, 6.865, 11.678], [10.381, 5.195, 9.469], [8.709, 8.562, 9.131], [9.86, 1.13, 7.917], [0.32, 9.407, 10.748], [6.124, 3.15, 12.649], [0.745, 2.479, 9.813], [2.357, 2.89, 5.41], [8.327, 10.119, 9.415], [7.276, 6.444, 10.748], [6.804, 4.389, 6.123], [10.394, 2.494, 11.217], [1.598, 4.3, 7.419], [4.516, 1.264, 11.8], [5.981, 8.136, 6.16], [6.967, 0.263, 11.585], [1.528, 5.65, 5.209], [5.39, 0.088, 11.17], [9.491, 1.085, 6.33], [6.14, 3.943, 9.167], [8.904, 10.156, 5.878], [3.611, 9.394, 7.656], [0.962, 7.053, 5.89], [8.069, 8.347, 16.406], [10.128, 8.23, 9.865], [7.527, 7.715, 9.788], [0.938, 10.468, 9.698], [6.797, 5.224, 9.86], [8.403, 0.345, 10.87], [4.727, 7.748, 11.203], [8.875, 8.168, 7.604], [4.966, 9.235, 8.547], [0.256, 5.11, 7.923], [4.855, 9.224, 11.856], [10.14, 5.445, 11.044], [3.306, 9.262, 6.056], [1.86, 7.35, 12.271], [5.26, 10.48, 9.544], [8.444, 2.309, 6.11], [2.633, 6.614, 22.729], [4.473, 10.423, 17.109], [2.629, 1.365, 22.732], [3.947, 7.686, 16.749], [6.131, 9.054, 22.787], [0.967, 0.234, 17.214], [4.378, 1.404, 20.778], [0.713, 5.599, 17.012], [9.631, 5.243, 21.257], [4.381, 2.657, 22.362], [0.882, 7.906, 22.359], [10.449, 1.629, 14.378], [7.88, 7.907, 22.359], [0.826, 8.232, 16.759], [0.823, 6.896, 18.595], [9.654, 0.504, 19.031], [7.88, 1.407, 20.777], [0.881, 2.656, 22.36], [1.11, 1.542, 18.668], [2.632, 9.054, 22.791], [9.577, 8.193, 18.723], [0.882, 4.128, 20.971], [0.877, 1.405, 20.775], [2.631, 3.806, 22.789], [9.63, 6.611, 22.729], [7.878, 6.656, 20.775], [6.097, 7.958, 18.448], [2.693, 9.288, 17.182], [6.129, 6.613, 22.729], [9.631, 3.802, 22.783], [2.504, 5.411, 18.961], [2.633, 10.493, 21.262], [6.316, 2.347, 14.401], [6.131, 1.364, 22.732], [6.131, 5.243, 21.258], [0.579, 3.227, 17.9], [7.969, 5.818, 17.093], [7.844, 7.021, 18.757], [4.424, 1.216, 18.65], [7.88, 9.38, 20.971], [6.131, 10.493, 21.262], [9.632, 9.051, 22.783], [6.132, 3.805, 22.786], [7.762, 1.463, 18.648], [4.379, 6.654, 20.772], [10.022, 10.182, 15.054], [6.527, 3.853, 15.604], [6.188, 0.281, 14.855], [6.248, 5.53, 19.165], [4.381, 4.127, 20.972], [4.38, 7.905, 22.359], [2.762, 5.08, 15.308], [2.681, 0.15, 19.141], [7.881, 2.657, 22.36], [9.756, 9.615, 17.268], [6.434, 4.263, 17.473], [4.381, 9.378, 20.973], [2.973, 2.501, 18.046], [2.326, 4.265, 17.159], [4.332, 6.764, 18.544], [9.632, 10.492, 21.26], [0.885, 9.379, 20.973], [2.631, 5.242, 21.259], [7.88, 4.129, 20.97], [6.198, 0.17, 19.161], [8.504, 1.869, 14.45], [8.22, 3.238, 17.945], [9.623, 5.647, 19.191], [4.337, 2.249, 14.791], [9.631, 1.36, 22.732], [0.88, 6.654, 20.775], [4.492, 5.107, 17.284], [1.568, 7.34, 13.852], [1.2, 2.894, 15.16], [9.279, 6.476, 14.907], [3.504, 3.663, 12.292], [1.024, 8.953, 14.736], [2.64, 9.815, 15.233], [2.918, 3.435, 14.123], [0.731, 6.072, 15.093], [8.044, 10.461, 14.994], [4.244, 0.351, 15.066], [5.873, 2.556, 18.343], [9.634, 4.49, 17.608], [4.51, 6.202, 15.494], [7.989, 0.252, 17.051], [6.277, 9.437, 17.11], [2.568, 7.954, 18.832]]}, "structure_after_r2SCAN": {"cell_angstrom": [10.5, 10.5, 28.0], "elements": "O O O O Si O O Si O O O Si O O Si O O Si O O O O O O O O O O Si O Si O Si O O Si O Si O O O O Si O Si O O Si O O Si Si Si O O Si O O O O O Si Si O Si Si O Si Si Si O O O O O O O O O O Hf Hf Hf Hf Hf O Hf O O Hf Hf O O O O O O O O Hf O O O Hf Hf O Hf O O Hf Hf O Hf O O Hf O O O O O O Hf O O Hf Hf Hf O O Hf Hf Hf O Hf O O O O O O O O O O O O O Mg O Mg Mg Mg Mg O Mg Mg O Mg O", "tags": "0100001010110000100011001011011001110111011010101010100011111110001101102121212122212111221212222211221212211112222121111221121121112222111112211111111111111111", "positions_angstrom": [[1.927, 1.31, 7.605], [9.596, 9.979, 11.695], [3.949, 4.829, 5.834], [0.362, 1.265, 5.484], [1.901, 1.433, 5.972], [4.692, 8.739, 5.35], [7.102, 7.049, 15.139], [2.369, 4.428, 5.964], [0.728, 1.719, 12.297], [0.579, 6.617, 7.408], [0.863, 6.262, 11.762], [8.641, 7.214, 15.54], [9.398, 4.539, 7.185], [5.057, 4.369, 8.035], [8.849, 8.543, 6.03], [2.846, 0.21, 5.458], [1.487, 8.84, 11.735], [0.757, 1.27, 8.722], [10.086, 7.746, 5.308], [2.122, 8.178, 5.829], [8.973, 1.819, 10.818], [8.71, 6.08, 11.444], [7.41, 8.107, 5.397], [7.438, 3.297, 8.41], [5.4, 2.931, 10.17], [5.612, 6.641, 6.643], [4.774, 7.936, 9.529], [3.395, 7.01, 11.599], [5.364, 5.053, 6.604], [10.171, 3.974, 11.723], [5.057, 2.886, 11.774], [6.166, 9.104, 7.468], [8.04, 3.655, 6.933], [6.054, 6.903, 11.696], [10.434, 5.252, 9.49], [8.733, 8.53, 9.136], [9.86, 1.13, 7.917], [0.339, 9.407, 10.767], [6.494, 3.108, 12.531], [0.729, 2.549, 9.714], [2.357, 2.89, 5.41], [8.341, 10.08, 9.425], [7.287, 6.412, 10.756], [6.804, 4.389, 6.123], [10.421, 2.504, 11.13], [1.598, 4.3, 7.419], [4.665, 1.264, 11.938], [5.981, 8.136, 6.16], [6.999, 0.188, 11.577], [1.528, 5.65, 5.209], [5.416, 0.064, 11.186], [9.491, 1.085, 6.33], [6.138, 3.912, 9.161], [8.904, 10.156, 5.878], [3.611, 9.394, 7.656], [0.962, 7.053, 5.89], [8.841, 8.824, 16.065], [10.158, 8.231, 9.876], [7.564, 7.635, 9.747], [0.935, 10.502, 9.737], [6.727, 5.181, 9.934], [8.432, 0.307, 10.873], [4.759, 7.73, 11.149], [8.875, 8.168, 7.604], [4.966, 9.235, 8.547], [0.256, 5.11, 7.923], [4.834, 9.199, 11.843], [10.161, 5.452, 11.072], [3.306, 9.262, 6.056], [1.951, 7.348, 12.238], [5.225, 10.478, 9.566], [8.444, 2.309, 6.11], [3.418, 7.199, 22.664], [5.14, 10.921, 17.032], [3.414, 1.95, 22.666], [4.714, 8.158, 16.67], [6.916, 9.639, 22.722], [1.751, 0.786, 17.109], [5.163, 1.99, 20.712], [1.52, 6.128, 16.939], [10.417, 5.828, 21.192], [5.166, 3.243, 22.296], [1.668, 8.492, 22.294], [10.897, 2.048, 14.183], [8.665, 8.492, 22.294], [1.532, 8.755, 16.786], [1.556, 7.451, 18.501], [10.436, 1.071, 18.938], [8.666, 1.992, 20.711], [1.667, 3.242, 22.295], [1.89, 2.067, 18.591], [3.417, 9.64, 22.726], [10.267, 8.739, 18.617], [1.668, 4.713, 20.906], [1.662, 1.991, 20.71], [3.417, 4.391, 22.724], [10.415, 7.196, 22.664], [8.664, 7.242, 20.709], [6.894, 8.519, 18.302], [3.417, 9.764, 17.102], [6.915, 7.199, 22.664], [10.417, 4.388, 22.717], [3.31, 5.994, 18.969], [3.419, 11.078, 21.197], [6.852, 2.587, 14.371], [6.916, 1.95, 22.666], [6.916, 5.828, 21.193], [1.402, 3.749, 17.775], [8.729, 6.33, 17.042], [8.592, 7.538, 18.694], [5.196, 1.722, 18.569], [8.666, 9.965, 20.906], [6.916, 11.079, 21.196], [10.417, 9.636, 22.717], [6.917, 4.39, 22.721], [8.516, 1.972, 18.556], [5.164, 7.24, 20.707], [10.752, 10.613, 15.005], [7.096, 4.151, 15.522], [6.821, 0.491, 14.896], [7.034, 6.068, 19.097], [5.166, 4.713, 20.907], [5.166, 8.49, 22.294], [3.581, 5.312, 15.34], [3.438, 0.708, 19.096], [8.667, 3.243, 22.295], [10.516, 10.18, 17.174], [7.216, 4.761, 17.341], [5.166, 9.963, 20.907], [3.763, 3.045, 18.027], [3.176, 4.852, 17.26], [5.145, 7.326, 18.483], [10.418, 11.078, 21.194], [1.67, 9.964, 20.908], [3.417, 5.828, 21.194], [8.666, 4.715, 20.905], [6.951, 0.72, 19.11], [8.973, 2.095, 14.273], [9.008, 3.728, 17.796], [10.404, 6.184, 19.12], [4.882, 2.466, 14.744], [10.417, 1.946, 22.667], [1.665, 7.239, 20.71], [5.283, 5.638, 17.289], [2.002, 7.4, 13.838], [1.411, 3.681, 14.634], [9.924, 6.646, 14.796], [3.884, 3.794, 12.293], [1.648, 9.105, 14.724], [3.294, 10.018, 15.111], [3.473, 3.74, 14.146], [1.266, 5.853, 14.869], [8.714, 10.615, 14.858], [4.852, 0.556, 14.835], [6.654, 3.076, 18.257], [10.43, 5.0, 17.559], [5.218, 6.602, 15.449], [8.704, 0.71, 16.984], [6.941, 9.943, 16.854], [3.337, 8.494, 18.753]]}, "notes_on_the_results": {"known_limit": "The melt's height was fixed by an assumed volume for each oxide, mostly near its crystal's, so the added thickness largely repeats that input, and says little about which volumes suit a glass. Also, the blank's own HfO₂ opens about two Si–O–Si bridges a cell, and leaves about four more oxygens on one Si, so a gain in bridges against the blank needn't mean that a layer makes any. "}, "run_times": ["melt and quench of 2 cells with the learned potential PET-MAD, 64 runs (160 atoms): 1,959 to 4,689 s each on 4 vCPUs (AMD EPYC, Intel Xeon).", "r²SCAN relaxation, 128 runs (160 atoms): 95 to 532 s each on 16 vCPUs (AMD EPYC, Intel Xeon).", "HSE06 single point, 4 runs (160 atoms): 400 to 609 s each on 16 vCPUs (AMD EPYC, Intel Xeon)."]}